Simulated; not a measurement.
{"formula": "YZr2Al2", "space_group": "P4/mbm", "property": "Bader charges", "method": {"name": "r²SCAN, with Bader's analysis of the density", "program": "our DFT code", "known_error": "In our tests on over 100 crystals, our DFT code's and VASP's mean charges of an element differed by 0.01 e in the median, and by about 0.3 e at most, in perchlorates, where our DFT code's match a calculation with all the electrons."}, "notes": ["A Bader charge is not an oxidation state: in a salt it's usually smaller, and in an alloy it also counts how the atoms share the space.", "Our own script averages the atoms' charges, and gives any maximum of the density on a bond between two like atoms of a non-metal or metalloid to those atoms.", "Electrons between the atoms, as in an electride, count as an atom's unless the density has a maximum there."], "structure": {"cell": {"a": 7.965, "c": 3.466}, "sites": [["Y", "2a", 0, 0, 0], ["Zr", "4h", 0.1767, 0.6767, 0.5], ["Al", "4g", 0.3823, 0.8823, 0]], "relaxed_in": "r²SCAN", "starting_structure": "a calculated one from the Alexandria database"}, "values": {"mean_charges_e": {"Y": 1.23, "Zr": 0.7, "Al": -1.31}, "mean_basin_volumes_Å3": {"Y": 18.5, "Zr": 20.9, "Al": 24.8}}, "ground_state": {"method": "r²SCAN", "program": "our DFT code", "energy_above_hull_meV_per_atom": 81, "magnetic_order": "none"}, "run_times": {"this_property": ["Our DFT code, r²SCAN single point with Bader charges (10 atoms, 400 k-points): 18 s on 4 vCPUs (AMD EPYC)."]}}